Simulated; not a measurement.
{"formula": "AlRuF6", "space_group": "R-3", "property": "electronic permittivity and Born charges", "method": {"name": "HSE06 perturbation theory, with the ions held, on the structure from r²SCAN, in its magnetic order", "program": "dft", "known_error": "In our tests of HSE06 on 15 magnetic insulators, beside four in which it gave no value or didn't finish, the electronic permittivity was typically 6% from the measured one, and no crystal's mean error was much over 10%, except in two compounds of Eu, whose values were 20 and 51% too high, but no tested crystal had a moment on a 4d or 5d metal."}, "notes": ["The indices and the reflectance, at normal incidence, hold well below the gap and above the vibrations, and the polarisability is by Clausius and Mossotti's relation. A single permittivity is a mean over directions, and the single index and the reflectance follow from the mean electronic permittivity. The principal indices are listed lowest first, and the birefringence is their spread.", "Tensors have x along a and y in the plane of a and b, and a Born tensor is that of the atom at its site's listed position, with a row for each direction of the field.", "The structure's stability wasn't tested in HSE06.", "The remaining notes are on the crystal's structure and ground state.", "r²SCAN can choose the wrong magnetic order, or give one to a crystal that really has none."], "caution": "Some of these results are doubtful; see the notes after them.", "structure": {"cell": {"a": 4.91, "c": 13.132}, "sites": [["Al", "3a", 0, 0, 0], ["Ru", "3b", 0, 0, 0.5], ["F", "18f", 0.0201, 0.3787, 0.7456]], "relaxed_in": "r²SCAN", "starting_structure": "a calculated one from the Alexandria database"}, "values": {"electronic_permittivity": 2.42, "refractive_index": 1.56, "principal_refractive_indices": [1.553, 1.553, 1.561], "birefringence": 0.008, "reflectance_below_the_gap": 0.047, "electronic_polarisability_Å3_per_formula_unit": 7.01, "electronic_permittivity_tensor": [[2.41, 0, 0], [0, 2.41, 0], [0, 0, 2.44]], "born_charges_e": [{"site": "Al", "mean": 3.41, "tensor": [[3.31, 0.63, 0], [-0.63, 3.31, 0], [0, 0, 3.6]]}, {"site": "Ru", "mean": 3.11, "tensor": [[3.08, -0.1, 0], [0.1, 3.08, 0], [0, 0, 3.17]]}, {"site": "F", "mean": -1.09, "tensor": [[-1.37, -0.39, 0.63], [-0.22, -0.76, 0.25], [0.61, 0.31, -1.13]]}]}, "ground_state": {"method": "r²SCAN", "program": "dft", "energy_above_hull_meV_per_atom": 43, "magnetic_order": "ferromagnetic", "kind_of_order_is_decided_in_this_method": false}, "notes_on_the_results": {"notes": ["Where the gap without exact exchange is narrow or closed, as it is here, HSE06's electronic permittivity can be far off.", "The remaining notes are on the crystal's structure and ground state.", "The magnetic order is undecided, since the lowest states are too close to rank with confidence.", "Without a U, the gap in r²SCAN of a compound with moments on an open d shell can be several times too narrow.", "The ground state leaves out spin–orbit coupling, which is strong on Ru, and can change or remove the moments, and with them the order and any gap."]}, "run_times": {"this_property": ["HSE06 single point (8 atoms, 98 k-points, spin-polarised): 8 s on 16 vCPUs (AMD EPYC).", "HSE06 DFPT permittivity and Born charges with their ground state (8 atoms, 98 k-points, further k-points of its own for the field's response, spin-polarised): 2.0 min on 16 vCPUs (Intel Xeon).", "Together these used 35 vCPU-minutes."]}}